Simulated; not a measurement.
{"formula": "MgF2", "space_group": "P4_2/mnm", "property": "the elastic constants, and the bulk, shear and Young's moduli", "method": {"name": "small strains, starting from the crystal as relaxed in r²SCAN", "program": "our DFT code", "run_in": "r²SCAN", "as_run": ["Our DFT code strained the relaxed crystal, in r²SCAN."], "in_general": "The cell is strained slightly along each independent direction, its atoms are relaxed, and the elastic constants are read from the stresses, in the ground state's own method and magnetic order. The moduli are Hill's means for a dense polycrystal at 0 K. They say how a perfect crystal gives at first, and nothing of when it yields or breaks. Our DFT code, VASP or ABINIT gives the forces and stresses, and our own scripts fit the constants to them. Outside our DFT code they also relax the atoms, and they correct VASP's stress for its cutoff."}, "notes": ["Our DFT code strained the relaxed crystal, in r²SCAN."], "values": {"bulk_modulus_in_GPa": 105, "shear_modulus_in_GPa": 55, "Young's_modulus_in_GPa": 141}, "structure": {"cell": {"a": 4.622, "c": 3.047}, "sites": [["Mg", "2a", 0, 0, 0], ["F", "4f", 0.3029, 0.3029, 0]], "relaxed_in": "r²SCAN", "starting_structure": "a measured one from the Crystallography Open Database"}, "notes_on_the_results": {"notes": ["Elastic constants in GPa (atoms relaxed under strains of about 1%, x along a and y in the plane of a and b): C₁₁ = 144, C₁₂ = 95.2, C₁₃ = 65.2, C₃₃ = 208, C₄₄ = 56.6, C₆₆ = 102.", "A polycrystal, by Hill's mean: bulk modulus 105 GPa, shear modulus 55.1 GPa, Young's modulus 141 GPa, Poisson's ratio 0.28."]}, "run_times": {"this_calculation": ["Our DFT code, r²SCAN relaxation in a fixed cell for the elastic constants, 4 runs (6 atoms, 300 k-points): from 9 s (3 steps) to 15 s (4 steps) on 4 vCPUs (Intel Xeon), summing to 47 s."]}}